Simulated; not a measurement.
{"formula": "Co2(OH)3Br", "space_group": "C2/m", "property": "electric field gradients and quadrupole couplings", "method": {"name": "r²SCAN+U (U = 2.3 eV on Co)", "program": "dft", "known_error": "In our tests on 74 crystals, none a known magnet or with a U, 83 quadrupole couplings lay typically 10% from the measured ones, but small ones can be far off, and in four salts with nearly degenerate d orbitals Fe's Mössbauer splittings were mostly 1.6 to 3 times too large."}, "notes": ["The gradients are for atoms at rest. Vzz is the tensor's principal value of largest size. A coupling is the size of eQVzz/h, for the isotope's tabulated quadrupole moment Q (Stone, IAEA, INDC(NDS)-0833, 2021). A site's number counts its element's sites in the structure's order.", "The gradients are those of the magnetic state, whose order, uneven filling of the orbitals or slight distortion can give a site a gradient or an asymmetry that the structure's symmetry forbids. Where it makes a site's atoms differ, the largest is given. An NQR line leaves out the hyperfine field of that order, which would split it.", "Our tests had no ²H. Where water or a CH₃, NH₃ or NH₄ group turns, a measured coupling is an average, and can be far smaller.", "The remaining notes are on the crystal's structure and ground state.", "In our tests on oxides, the gap in r²SCAN with a U missed measured ones by 0.5 eV on average, and was about as often too wide as too narrow.", "r²SCAN+U can choose the wrong magnetic order, or give one to a crystal that really has none.", "With a U, an order of the d orbitals can distort a crystal far more than it really does."], "caution": "Some of these results are doubtful; see the notes after them.", "structure": {"cell": {"a": 10.522, "b": 7.024, "c": 6.313, "beta": 117.56}, "sites": [["Co", "2a", 0, 0, 0], ["Co", "2c", 0, 0, 0.5], ["Co", "4e", 0.25, 0.25, 0], ["O", "4i", 0.2303, 0, 0.1526], ["O", "8j", 0.037, 0.1907, 0.7726], ["H", "4i", 0.2727, 0, 0.3249], ["H", "8j", 0.0279, 0.2978, 0.2709], ["Br", "4i", 0.2898, 0, 0.7078]], "relaxed_in": "r²SCAN+U (U = 2.3 eV on Co)", "starting_structure": "a calculated one from the Materials Cloud three-dimensional crystals database, as copied in the data set Massive Atomic Diversity"}, "values": {"sites": {"Co1": {"Vzz_1e21_V_per_m2": -8.63, "asymmetry": 1.0, "isotope": "59Co", "quadrupole_coupling_size_MHz": 87.6, "highest_NQR_line_MHz": 16.8}, "Co2": {"Vzz_1e21_V_per_m2": -8.64, "asymmetry": 0.57, "isotope": "59Co", "quadrupole_coupling_size_MHz": 87.8, "highest_NQR_line_MHz": 18.2}, "Co3": {"Vzz_1e21_V_per_m2": -8.46, "asymmetry": 0.57, "isotope": "59Co", "quadrupole_coupling_size_MHz": 85.9, "highest_NQR_line_MHz": 17.8}, "O1": {"Vzz_1e21_V_per_m2": 9.99, "asymmetry": 0.18, "isotope": "17O", "quadrupole_coupling_size_MHz": 6.18, "highest_NQR_line_MHz": 1.84}, "O2": {"Vzz_1e21_V_per_m2": 9.72, "asymmetry": 0.19, "isotope": "17O", "quadrupole_coupling_size_MHz": 6.01, "highest_NQR_line_MHz": 1.79}, "H1": {"Vzz_1e21_V_per_m2": 4.21, "asymmetry": 0.01, "isotope": "2H", "quadrupole_coupling_size_MHz": 0.291, "highest_NQR_line_MHz": 0.219}, "H2": {"Vzz_1e21_V_per_m2": 4.2, "asymmetry": 0.01, "isotope": "2H", "quadrupole_coupling_size_MHz": 0.29, "highest_NQR_line_MHz": 0.219}, "Br": {"Vzz_1e21_V_per_m2": 4.21, "asymmetry": 0.0, "Vzz_axis": "at 43° to the line to its nearest atom, an H", "isotope": "79Br", "quadrupole_coupling_size_MHz": 31.4, "highest_NQR_line_MHz": 15.7}}}, "ground_state": {"method": "r²SCAN+U", "program": "dft", "energy_above_hull_meV_per_atom": 0, "magnetic_order": "ferrimagnetic", "kind_of_order_is_decided_in_this_method": false}, "notes_on_the_results": {"notes": ["By Löwdin's projections, Br's p orbital along the axis of Vzz holds 1.83 electrons, and the two across it 1.88 each on average. These counts move charge from anions to cations, so they compare only between sites with like neighbours, and to about 0.03 electron. In our tests an imbalance of under 0.2 electron followed the gradient poorly.", "Where the asymmetry is near 1, Vzz's sign and axis say little.", "The remaining notes are on the crystal's structure and ground state.", "The crystal's structure is within 0.1 Å of space group R-3m.", "The crystal's relaxation began in space group R-3m with 18 atoms in the primitive cell, and didn't keep that symmetry.", "The magnetic order is undecided, since the lowest states are too close to rank with confidence.", "The gap depends on the order: in r²SCAN+U and on the same k-points, another state, with opposed spins and no net moment, has a gap that is 0.24 eV wider.", "The electrons with a U may settle in several states, and this is the lowest that a search found in this cell."]}, "run_times": {"this_property": ["r²SCAN+U single point with electric field gradients (18 atoms, 192 k-points, spin-polarised): 27 s on 16 vCPUs (AMD EPYC).", "r²SCAN+U single point (18 atoms, 192 k-points, spin-polarised): 21 s on 16 vCPUs (AMD EPYC).", "Together these used 13 vCPU-minutes."]}}